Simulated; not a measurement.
{"molecule": "ZrCl3(OtBu)", "what": "The cross section and rate for the ionisation of (tert-butoxo)trichlorozirconium by electrons, with its polarisability, in the gas", "formula": "C4H9Cl3OZr", "ligands": {"OtBu": "tert-butoxo"}, "about": "Each species is calculated as one molecule in vacuum, in its lowest form found. Molecules are chosen to fill series, and some have never been made.", "series": ["The ions of MCl3(OtBu), in the gas", "The ions of ZrCl3X, in the gas", "The ions of ZrClₙ(OtBu), in the gas", "The ions of ZrCl₄₋ₙ(OtBu)ₙ, in the gas"], "method": {"structure": "The lowest form found of the neutral, a singlet, from starts that the learned potential OrbMol-v2 proposed. It was relaxed in ωB97X-D3(BJ), in PySCF.", "cross_section": "The binary-encounter-Bethe (BEB) model of Kim and Rudd (Phys. Rev. A 50, 3954), a formula with no fitted constant, on the binding and kinetic energies of Hartree–Fock orbitals from PySCF 2.15.1. Those are in def2-TZVP. The level with the largest share (77%) of the orbital that ωB97X-D3(BJ)'s ion lacks is moved to ωB97M-V's vertical ionisation energy, as is any that lies above that, and the others keep Hartree–Fock's energies, which are often too deep. The rates depend strongly on those levels, so they're rougher than the peak. It's the total over all the ions that a collision gives, but leaves out excitation followed by autoionisation. Orbitals of like energies are listed together. Atoms beyond Ne have that basis uncontracted, and SBKJC core potentials, after Huo and Kim (Chem. Phys. Lett. 319, 576). Ionisation from those cores is left out.", "on_G₀W₀'s_levels": "The same sum, on ωB97X-D3(BJ)'s orbitals in that basis, with their binding energies from PySCF's G₀W₀ (density-fitted, by analytic continuation), and with no level moved. Each estimates a band of the photoelectron spectrum, without spin–orbit coupling, though beyond about 20 eV a real band often breaks up into satellites. Levels that DFT puts deeper than 40 eV only keep DFT's energies, and are marked so. A level's make-up is Löwdin's, in the free atoms' orbitals.", "dipole_and_polarisability": "ωB97M-V without its VV10 term, in PySCF, with all electrons in x2c-TZVPPall and diffuse functions. The polarisability is the electronic part alone, from the dipole in small static fields."}, "checks_against_measurements": ["On 1 measured peak cross section of a transition metal's compound, BEB on Hartree–Fock's levels is off by 0.30 Å² (2.0%), but that is too few to judge. BEB on G₀W₀'s levels is off by 9.7%.", "The rates, and the cross sections away from the peak, aren't checked.", "On 23 measured first photoelectron bands of transition metals' compounds (mostly closed shells), G₀W₀ is off by a mean of 0.25 eV (2.6%) and at most 0.7 eV, which passes the limit of 5% that was set beforehand. Their deeper levels aren't checked.", "On 16 measured polarisabilities (of hydrides, halides, three metallocenes and OsO4), ωB97M-V is off by a mean of 0.31 Å³ (3.6%), which passes the limit of 6% that was set beforehand, as do its trends. It had no case like this one, so this counts as unchecked."], "vertical_ionisation_energy_eV": {"ωB97M-V": 10.88, "PBE0-D3(BJ)": 10.45, "r²SCAN-D4": 10.09, "B2GP-PLYP-D3(BJ)": 10.99}, "Hartree–Fock_orbitals_[binding_eV,kinetic_eV,electrons]": [[12.4, 23.5, 2], [12.4, 36.5, 4, "moved to the ionisation energy"], [12.9, 29.2, 4], [13.1, 22.3, 2], [13.4, 24.7, 4], [13.9, 26.9, 4], [14.2, 24.0, 2], [14.5, 28.7, 2], [14.5, 34.8, 4], [15.0, 38.0, 2], [15.8, 31.1, 4], [17.6, 33.6, 4], [18.1, 36.6, 2], [21.4, 45.8, 2], [26.0, 35.0, 4], [29.0, 16.4, 4], [29.3, 29.1, 4], [36.3, 68.0, 2], [43.8, 41.0, 6], [71.0, 27.8, 2], [306.3, 435.9, 8], [560.1, 794.4, 2]], "BEB_cross_section_Å²": {"12 eV": 0.223, "15 eV": 2.04, "20 eV": 7.56, "30 eV": 15.4, "50 eV": 22.2, "70 eV": 23.8, "100 eV": 23.3, "200 eV": 18.6, "500 eV": 11.0, "1000 eV": 6.65}, "its_peak": {"eV": 77, "Å²": 23.9}, "BEB_rate_coefficient_for_Maxwellian_electrons_m³_per_s": {"kT = 2 eV": {"value": 2.9e-16, "with_the_methods'_highest_and_lowest_ionisation_energies": [2.9e-16, 3.7e-16]}, "kT = 3 eV": {"value": 3.2e-15, "with_the_methods'_highest_and_lowest_ionisation_energies": [3.1e-15, 3.6e-15]}, "kT = 5 eV": {"value": 2.5e-14, "with_the_methods'_highest_and_lowest_ionisation_energies": [2.5e-14, 2.7e-14]}, "kT = 10 eV": {"value": 1.5e-13, "with_the_methods'_highest_and_lowest_ionisation_energies": [1.5e-13, 1.6e-13]}}, "on_G₀W₀'s_levels": {"G₀W₀_levels_[binding_eV,kinetic_eV,electrons,make-up]": [[11.2, 41.2, 4, "45% Cl 3p, 30% O 2p"], [11.5, 23.8, 2, "100% Cl 3p"], [11.9, 28.2, 4, "75% Cl 3p"], [12.1, 22.7, 2, "93% Cl 3p"], [12.5, 25.8, 4, "62% Cl 3p"], [12.9, 27.4, 4, "68% Cl 3p"], [13.1, 24.1, 2, "86% Cl 3p"], [13.4, 35.1, 4, "34% C 2p, 24% H 1s"], [13.7, 29.2, 2, "57% C 2p, 41% H 1s"], [14.0, 39.4, 2, "45% C 2p, 27% H 1s"], [14.7, 30.7, 4, "51% C 2p, 29% H 1s"], [16.1, 32.1, 4, "58% C 2p, 20% H 1s"], [16.6, 36.7, 2, "53% C 2p"], [19.1, 47.8, 2, "26% O 2p, 21% C 2s"], [23.1, 35.8, 4, "47% C 2s, 31% H 1s"], [24.2, 16.4, 4, "92% Cl 3s"], [24.8, 26.6, 2, "52% Cl 3s, 21% C 2s"], [24.9, 33.8, 2, "35% Cl 3s, 30% C 2s"], [30.7, 68.2, 2, "56% O 2s"], [38.5, 40.6, 6, "95% Zr 4p"], [62.4, 27.8, 2, "97% Zr 4s", "DFT's"], [280.4, 435.5, 8, "99% C 1s", "DFT's"], [523.8, 793.8, 2, "100% O 1s", "DFT's"]], "BEB_cross_section_Å²": {"12 eV": 0.187, "15 eV": 3.19, "20 eV": 9.58, "30 eV": 18.4, "50 eV": 25.5, "70 eV": 27.0, "100 eV": 26.3, "200 eV": 20.7, "500 eV": 12.1, "1000 eV": 7.31}, "its_peak": {"eV": 74, "Å²": 27.0}, "BEB_rate_coefficient_for_Maxwellian_electrons_m³_per_s": {"kT = 2 eV": 4.1e-16, "kT = 3 eV": 4.3e-15, "kT = 5 eV": 3.2e-14, "kT = 10 eV": 1.8e-13}, "agreement": "Its first level, at 11.25 eV, is 3% above ωB97M-V's vertical ionisation energy without its spin–orbit shift. Its peak is 13% above that on Hartree–Fock's levels, and its rate at kT = 3 eV is 34% above theirs."}, "in_ωB97M-V": {"dipole_moment_D": 4.03, "mean_polarisability_Å³": 20.4}, "atoms_in_ωB97X-D3(BJ)_Å": "Zr 0.000 0.000 0.000; Cl -0.028 1.217 2.002; Cl 2.198 -0.330 -0.740; Cl -1.276 1.068 -1.650; C -1.909 -2.899 2.016; C -1.331 -2.952 0.603; C -0.208 -3.980 0.492; C -2.419 -3.190 -0.442; O -0.756 -1.664 0.332; H -2.684 -2.120 2.086; H -2.362 -3.866 2.281; H -1.118 -2.671 2.746; H 0.586 -3.762 1.222; H -0.595 -4.992 0.689; H 0.230 -3.964 -0.518; H -2.900 -4.167 -0.278; H -3.190 -2.407 -0.380; H -1.989 -3.178 -1.455", "run_times": ["ωB97X-D3(BJ) relaxations of a neutral species, with its vibrations, and its single points in four functionals and with spin–orbit coupling, and its ions at that structure, its Hartree–Fock orbitals and its dipole in small fields, in PySCF (18 atoms): 3,014 s on 8 vCPUs (AMD EPYC).", "ωB97X-D3(BJ) single points of a neutral and its cation, with the neutral's Hartree–Fock orbitals and G0W0 levels, in PySCF (18 atoms): 248 s on 8 vCPUs (AMD EPYC)."]}